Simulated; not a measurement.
{"formula": "K3CrNp3S8", "space_group": "R-3m", "property": "band gap", "method": {"name": "HSE06, without phonons or spin–orbit coupling", "program": "The DFT code, with its own PAW data", "known_error": "We have no test on such magnets, and in our tests on four magnetic dioxides of actinides HSE06 missed the measured gap by 0.3 eV on average."}, "notes": ["HSE06 can open a false gap in a magnetic chalcogenide, pnictide or intermetallic compound of V, Cr, Fe, Co or Ni that is really a metal, or make a real gap far too wide: in one of our tests three times the measured one.", "HSE06 with spin–orbit coupling isn't set up here for magnets.", "Spin–orbit coupling, which is left out, splits a partly filled f shell, and may change this gap markedly.", "The remaining notes are on the crystal's structure and ground state.", "A partly filled 5f shell has several states in r²SCAN, and a calculation can end in one that is up to 0.1 eV per atom above the lowest, with another gap and another ranking of the magnetic orders.", "The ground state's moments on neptunium are the spins alone, without the orbital moments that spin–orbit coupling brings. The real moments on neptunium, and their order, may be quite different, or they may vanish.", "r²SCAN puts the filled 5f levels of neptunium too high and the empty ones too low, which can close a gap, and then makes its magnetic order unreliable.", "Without a U, r²SCAN+rVV10 can turn an insulating sulfide or selenide with moments into a metal, as r²SCAN did GaV₄S₈ in our tests, though most such metals had no gap in HSE06 either.", "r²SCAN+rVV10 can give a metal moments that are too large, or that the real one lacks, and can choose the wrong order."], "caution": "The crystal's structure or ground state is in some doubt; see the notes after the results.", "structure": {"cell": {"a": 7.896, "c": 22.254}, "sites": [["K", "9d", 0.5, 0, 0.5], ["Cr", "3a", 0, 0, 0], ["Np", "9e", 0.5, 0, 0], ["S", "6c", 0, 0, 0.2633], ["S", "18h", 0.1539, 0.8461, 0.0634]], "relaxed_in": "r²SCAN+rVV10", "starting_structure": "a calculated one from the Alexandria database"}, "values": {"band_gap_eV": 0.44, "gap_type": null, "least_direct_gap_eV": null, "band_gap_with_spin_orbit_eV": null}, "ground_state": {"method": "r²SCAN+rVV10", "program": "dft", "energy_above_hull_meV_per_atom": 54, "band_gap_eV": 0.0, "band_gap_with_spin_orbit_eV": 0.0, "magnetic_order": "ferromagnetic", "kind_of_order_is_decided_in_this_method": false}, "notes_on_the_results": {"notes": ["By itself the majority spin has a gap of 0.44 eV, and the minority spin one of 3.42.", "The band edges were sought over the whole zone, but the least direct gap wasn't.", "HSE06's state is the lowest that the DFT code found in a search among other orbitals, spin states and valences, in the ground state's cell and magnetic order.", "It lies 2.2 meV per atom below the state that HSE06 reaches without a search, which has no gap.", "Atoms of Np whose moments are alike in size in r²SCAN+rVV10, at about 3.40 μB, have from 3.22 to 3.71 μB in it.", "Its electrons have less symmetry than the structure, which wasn't relaxed in that state.", "A distortion would probably widen the gap.", "The DFT code warns that a still lower state of the electrons may exist.", "The search can miss a lower state, and doesn't try orders of the charges or orbitals that need a larger cell.", "The gap is from a k-mesh of 50 points, and changes by under 1% on one of 147.", "The remaining notes are on the crystal's structure and ground state.", "The magnetic order is undecided, since the lowest states are too close to rank with confidence.", "The Cr ions lie on a symmetry axis and, by a rough count from the net moment, may have their d level partly filled, and no run started from a Jahn–Teller distortion that alternates from ion to ion. So r²SCAN+rVV10 could have missed a gap that needs such a distortion, or an order of the orbitals or charges."]}, "run_times": {"this_property": ["HSE06 single point (15 atoms, 50 k-points, spin-polarised): 53 s on 16 vCPUs (Intel Xeon).", "HSE06 search for a lower state of the electrons (15 atoms, 50 k-points, spin-polarised): 27 min on 16 vCPUs (Intel Xeon).", "HSE06 single point with a search for the band edges (15 atoms, 50 k-points, spin-polarised): 49 s on 16 vCPUs (Intel Xeon).", "HSE06 single point with a search for the band edges, on a denser k-mesh (15 atoms, 147 k-points, spin-polarised): 2.3 min on 16 vCPUs (Intel Xeon).", "Together these used 8.2 vCPU-hours."]}}